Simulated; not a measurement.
{"formula": "TiVNi6", "space_group": "P-6m2", "property": "relaxed structure and formation energy", "method": {"name": "r²SCAN", "program": "dft", "known_error": "On magnetic metals in our tests, it missed measured formation enthalpies by 0.08 eV per atom and volumes by 2% on average. Its competing phases and elements may have used any of our builds. Put on one zero, their energies agreed within 0.13 meV per atom in nine of ten, but about one magnetic run in fifty ended in another state."}, "notes": ["A learned potential took the relaxation's first steps, and DFT finished it. No distortion of lower symmetry was looked for, except any that an order of spins or orbitals brings, so the crystal may be unstable against one.", "The hull is built from a list of measured and predicted phases of these elements, in the same method. Most of those were relaxed by a learned potential and then loosely by DFT, which in a few left the potential's cell as it was.", "In our tests the cohesive energies of 22 transition metals missed by 0.4 eV per atom on average, and a compound carries its elements' errors in proportion.", "The states at the Fermi level are averaged over about 0.1 eV.", "A label such as Ni1 counts that element's sites, in the structure's order.", "The formation energy is relative to ω-Ti (lower in r²SCAN than its usual form), bcc V and ferromagnetic fcc Ni.", "Our list of phases has no other structure of this formula, so none was compared.", "r²SCAN can give a metal moments that are too large, or that the real one lacks, and can choose the wrong order."], "structure": {"cell": {"a": 4.998, "c": 4.119}, "sites": [["Ti", "1a", 0, 0, 0], ["V", "1d", "1/3", "2/3", 0.5], ["Ni", "3j", 0.5012, 0.4988, 0], ["Ni", "3k", 0.8289, 0.1711, 0.5]], "relaxed_in": "r²SCAN", "before_relaxation": {"source": "a calculated one from the Alexandria database", "space_group": "P-6m2", "cell": {"a": 5.052, "c": 4.163}, "sites": [["Ti", "1a", 0, 0, 0], ["V", "1d", "1/3", "2/3", 0.5], ["Ni", "3j", 0.5005, 0.4995, 0], ["Ni", "3k", 0.8295, 0.1705, 0.5]]}}, "values": {"formation_energy_eV_per_atom": -0.324, "energy_above_hull_meV_per_atom": 20, "cohesive_energy_eV_per_atom": 4.98, "band_gap_eV": 0.0, "states_at_fermi_level_per_eV_per_atom": 0.48, "unenhanced_sommerfeld_coefficient_mJ_per_K2_per_mol_of_atoms": 1.14, "density_g_per_cm3": 8.4, "volume_Å3_per_atom": 11.14, "magnetic_order": "ferromagnetic", "kind_of_order_is_decided_in_this_method": true, "net_moment_μB_per_formula_unit": 0.93, "dimensions_of_bonding": 3, "is_polar": false, "nearest_neighbours_Å": {"Ni–Ni": 2.43, "Ti–Ni": 2.5, "V–Ni": 2.5}, "neighbours": {"Ti": "12 Ni (6 at 2.50 and 6 at 2.54 Å) [anticuboctahedron]", "V": "12 Ni (6 at 2.50 and 6 at 2.52 Å) [anticuboctahedron]", "Ni1": "8 Ni (2 at 2.48, 4 at 2.50 and 2 at 2.52 Å), 2 Ti at 2.50 Å and 2 V at 2.52 Å [anticuboctahedron]", "Ni2": "8 Ni (2 at 2.43, 4 at 2.50 and 2 at 2.57 Å), 2 V at 2.50 Å and 2 Ti at 2.54 Å [anticuboctahedron]"}, "shortest_distances_of_other_pairs_Å": {"Ti–V": 3.55}, "lowest_mixture_of_other_formulas": [{"formula": "TiNi3", "space_group": "P6_3/mmc", "share_of_atoms": 0.5, "formation_energy_eV_per_atom": -0.465, "structure_is_from": "the Materials Project"}, {"formula": "VNi3", "space_group": "I4/mmm", "share_of_atoms": 0.5, "formation_energy_eV_per_atom": -0.223, "structure_is_from": "the Materials Project"}], "energy_above_that_mixture_meV_per_atom": 20}, "notes_on_the_results": {"notes": ["The relaxed crystal is itself among the listed phases, one from Alexandria."]}, "run_times": {"relaxation_and_ground_state": ["The learned potential PET-OMat, first guess at the structure, which DFT may not use (8 atoms): 10 s on 4 vCPUs (AMD EPYC).", "r²SCAN single point, 6 runs: from 10 s (8 atoms, 640 k-points, light settings) to 33 s (8 atoms, 1,200 k-points, spin-polarised) on 4 vCPUs (AMD EPYC), summing to 2.0 min.", "r²SCAN single point, 4 runs (spin-polarised): from 22 s (16 atoms, 600 k-points) to 46 s (16 atoms, 384 k-points, light settings) on 16 vCPUs (AMD EPYC), summing to 2.4 min.", "r²SCAN relaxation (8 atoms, 576 k-points, spin-polarised, 5 steps): 16 s on 16 vCPUs (AMD EPYC).", "r²SCAN single point with band energies (8 atoms, 1,200 k-points, bands at 209 k-points, spin-polarised): 23 s on 16 vCPUs (AMD EPYC).", "Together these used 57 vCPU-minutes."]}}